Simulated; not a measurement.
{"formula": "ZrTi2Ni3PdAs4", "space_group": "Pm", "property": "Bader charges", "method": {"name": "r²SCAN, with Bader's analysis of the density", "program": "our DFT code", "known_error": "In our tests on over 100 crystals, our DFT code's and VASP's mean charges of an element differed by 0.01 e in the median, and by about 0.3 e at most, in perchlorates, where our DFT code's match a calculation with all the electrons."}, "notes": ["Sites are numbered by element in the order of the structure's list, and are given only where an element's atoms differ by 0.05 e or more.", "A Bader charge is not an oxidation state: in a salt it's usually smaller, and in an alloy it also counts how the atoms share the space.", "Our own script averages the atoms' charges, and gives any maximum of the density on a bond between two like atoms of a non-metal or metalloid to those atoms.", "Electrons between the atoms, as in an electride, count as an atom's unless the density has a maximum there."], "structure": {"cell": {"a": 6.415, "b": 3.761, "c": 7.124, "beta": 91.25}, "sites": [["Zr", "1a", 0, 0, 0], ["Ti", "1a", 0.4914, 0, 0.8499], ["Ti", "1b", 0.5517, 0.5, 0.4768], ["Ni", "1a", 0.4161, 0, 0.2225], ["Ni", "1a", 0.872, 0, 0.6193], ["Ni", "1b", 0.6636, 0.5, 0.1114], ["Pd", "1b", 0.1692, 0.5, 0.7199], ["As", "1a", 0.2743, 0, 0.5217], ["As", "1a", 0.7823, 0, 0.3042], ["As", "1b", 0.2944, 0.5, 0.0648], ["As", "1b", 0.7668, 0.5, 0.7918]], "relaxed_in": "r²SCAN", "starting_structure": "a calculated one from the Open Quantum Materials Database"}, "values": {"mean_charges_e": {"Zr": 1.64, "Ti": 1.45, "Ni": -0.17, "Pd": -0.53, "As": -0.88}, "charges_of_unlike_sites_e": {"Ni1": -0.2, "Ni2": -0.07, "Ni3": -0.23, "As1": -0.72, "As2": -0.77, "As3": -0.9, "As4": -1.13}, "mean_basin_volumes_Å3": {"Zr": 13.8, "Ti": 10.3, "Ni": 12.8, "Pd": 17.8, "As": 20.3}}, "ground_state": {"method": "r²SCAN", "program": "our DFT code", "energy_above_hull_meV_per_atom": 36, "magnetic_order": "none"}, "run_times": {"this_property": ["Our DFT code, r²SCAN single point with Bader charges (11 atoms, 512 k-points): 24 s on 16 vCPUs (AMD EPYC)."]}}